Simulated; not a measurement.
{"formula": "ScHfNi4Ga2", "space_group": "P-6m2", "property": "relaxed structure and formation energy", "method": {"name": "r²SCAN", "program": "dft", "known_error": "On alloys and other crystals with few anions or none in our tests, it missed measured formation enthalpies by 0.05 eV per atom and volumes by 1.5% on average. Its competing phases and elements may have used any of our builds. Put on one zero, their energies agreed within 0.13 meV per atom in nine of ten, but about one magnetic run in fifty ended in another state."}, "notes": ["A learned potential took the relaxation's first steps, and DFT finished it. No distortion of lower symmetry was looked for, except any that an order of spins or orbitals brings, so the crystal may be unstable against one.", "The values with spin–orbit coupling rest on a further run, with no atom moved. All the others leave it out.", "The hull is built from a list of measured and predicted phases of these elements, in the same method. Most of those were relaxed by a learned potential and then loosely by DFT, which in a few left the potential's cell as it was.", "In our tests the cohesive energies of 22 transition metals missed by 0.4 eV per atom on average, and a compound carries its elements' errors in proportion.", "The states at the Fermi level are averaged over about 0.1 eV.", "A label such as Ni1 counts that element's sites, in the structure's order.", "Our list of phases has no other structure of this formula, so none was compared."], "values": {"formation_energy_eV_per_atom": -0.588, "energy_above_hull_meV_per_atom": 10, "cohesive_energy_eV_per_atom": 4.92, "band_gap_eV": 0.0, "states_at_fermi_level_per_eV_per_atom": 0.65, "unenhanced_sommerfeld_coefficient_mJ_per_K2_per_mol_of_atoms": 1.52, "density_g_per_cm3": 8.74, "volume_Å3_per_atom": 14.19, "magnetic_order": "none", "formation_energy_with_spin_orbit_eV_per_atom": -0.59, "band_gap_with_spin_orbit_eV": 0.0, "states_at_fermi_level_with_spin_orbit_per_eV_per_atom": 0.65, "dimensions_of_bonding": 3, "is_polar": false, "nearest_neighbours_Å": {"Ni–Ga": 2.41, "Hf–Ni": 2.64, "Sc–Ni": 2.71}, "neighbours": {"Sc": "8 Ni at 2.71 Å and 6 Ga at 3.06 Å", "Hf": "8 Ni (2 at 2.64 and 6 at 2.67 Å) and 6 Ga at 3.10 Å", "Ni1": "3 Ga at 2.45 Å, 4 Ni (1 at 2.61 and 3 at 2.69 Å), 3 Hf at 2.67 Å and 1 Sc at 2.71 Å", "Ni2": "3 Ga at 2.41 Å, 1 Hf at 2.64 Å, 4 Ni (3 at 2.69 and 1 at 2.74 Å) and 3 Sc at 2.71 Å", "Ga": "6 Ni (3 at 2.41 and 3 at 2.45 Å), 3 Sc at 3.06 Å and 3 Hf at 3.10 Å"}, "shortest_distances_of_other_pairs_Å": {"Ga–Ga": 3.95}, "lowest_mixture_of_other_formulas": [{"formula": "Ni2HfGa", "space_group": "P6_3/mmc", "share_of_atoms": 0.5, "formation_energy_eV_per_atom": -0.61, "structure_is_from": "Alexandria"}, {"formula": "Sc6Ni16Ga7", "space_group": "Fm-3m", "share_of_atoms": 0.279, "formation_energy_eV_per_atom": -0.554, "structure_is_by_analogy": true}, {"formula": "ScNiGa", "space_group": "Pnma", "share_of_atoms": 0.115, "formation_energy_eV_per_atom": -0.68, "structure_is_by_analogy": true}, {"formula": "Sc3Ni6Ga2", "space_group": "Im-3m", "share_of_atoms": 0.106, "formation_energy_eV_per_atom": -0.573, "structure_is_by_analogy": true}], "energy_above_that_mixture_meV_per_atom": 10}, "structure": {"cell": {"a": 4.04, "c": 8.031}, "sites": [["Sc", "1a", 0, 0, 0], ["Hf", "1d", "1/3", "2/3", 0.5], ["Ni", "2g", 0, 0, 0.3378], ["Ni", "2h", "1/3", "2/3", 0.1707], ["Ga", "2i", "2/3", "1/3", 0.246]], "relaxed_in": "r²SCAN", "before_relaxation": {"source": "a calculated one from the Open Quantum Materials Database", "space_group": "P-6m2", "cell": {"a": 4.085, "c": 8.035}, "sites": [["Sc", "1a", 0, 0, 0], ["Hf", "1d", "1/3", "2/3", 0.5], ["Ni", "2g", 0, 0, 0.3383], ["Ni", "2h", "1/3", "2/3", 0.1691], ["Ga", "2i", "2/3", "1/3", 0.2469]]}}, "notes_on_the_results": {"notes": ["The formation energy is relative to hcp Sc (ferromagnetic in r²SCAN, unlike the real metal; the moments lower that metal by about 40 meV per Sc atom), hcp Hf, ferromagnetic fcc Ni and α-Ga.", "The Ni₂HfGa in the mixture lies 56 meV per atom below a measured form, which is in space group Fm-3m (COD 1523077).", "No lower state came from starting with parallel or opposed spins."]}, "run_times": {"relaxation_and_ground_state": ["The learned potential PET-OMat, first guess at the structure, which DFT may not use (8 atoms): 7 s on 4 vCPUs (Intel Xeon).", "r²SCAN single point, 12 runs: from 11 s (8 atoms, 405 k-points, light settings) to 47 s (16 atoms, 243 k-points, spin-polarised, light settings) on 4 vCPUs (AMD EPYC), summing to 4.3 min.", "r²SCAN relaxation (8 atoms, 405 k-points, 5 steps): 20 s on 4 vCPUs (AMD EPYC).", "r²SCAN single point with band energies (8 atoms, 500 k-points, bands at 158 k-points): 33 s on 4 vCPUs (AMD EPYC).", "r²SCAN single point with density of states (8 atoms, 196 k-points, 1,568-point k-mesh for the density of states): 21 s on 4 vCPUs (AMD EPYC).", "r²SCAN+SOC single point with density of states (8 atoms, 196 k-points, 1,568-point k-mesh for the density of states): 25 s on 16 vCPUs (AMD EPYC).", "Together these used 29 vCPU-minutes."]}}